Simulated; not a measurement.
{"formula": "Na2MnGeO4", "space_group": "Pc", "property": "magnetic ground state among collinear orders", "method": {"name": "r²SCAN+U (U = 1.7 eV on Mn)", "program": "dft", "known_error": "On oxides and halides with a U in our tests, it told rightly whether a magnet has a net moment or is an antiferromagnet in 158 of 184, missed measured ordered moments by 0.3 μB on average, and gave an order to 10 of 11 that really have none. Its competing phases and elements may have used one too. Put on one zero, their energies agreed within 0.13 meV per atom in nine of ten, but about one magnetic run in fifty ended in another state."}, "notes": ["The moments are spins alone, and a site's is that within a sphere whose radius is about 0.4 of its atom's shortest bond.", "A label such as O1 counts that element's sites, in the structure's order.", "In our tests on oxides of divalent Mn or Ni, the gap in r²SCAN with a U was mostly too narrow, by up to 1.8 eV."], "caution": "Some of these results are doubtful; see the notes after them.", "values": {"magnetic_order": "antiferromagnetic", "kind_of_order_is_decided_in_this_method": true, "net_moment_μB_per_formula_unit": 0.0, "site_moments_μB": {"Mn": [4.04, -4.04], "O1": [0.03, -0.03], "O2": [0.03, -0.03], "O3": [0.03, -0.03], "O4": [0.03, -0.03]}, "list_of_orders": [{"order": "the ground state's order (spins opposed in half of the Mn–Mn pairs at 4.93 Å, all at 5.41 Å, all at 5.77 Å, half at 5.79 Å and all at 7.11 Å)", "energy_meV_per_magnetic_atom": -0.8}, {"order": "spins opposed in half of the Mn–Mn pairs at 4.93 Å, all at 5.41 Å, all at 5.77 Å, half at 5.79 Å and none at 7.11 Å", "energy_meV_per_magnetic_atom": -0.6}, {"order": "spins opposed in half of the Mn–Mn pairs at 4.93 Å, all at 5.41 Å, none at 5.77 Å, half at 5.79 Å and all at 7.11 Å", "energy_meV_per_magnetic_atom": -0.5}, {"order": "spins opposed in half of the Mn–Mn pairs at 4.93 Å, all at 5.41 Å, none at 5.77 Å, half at 5.79 Å and none at 7.11 Å", "energy_meV_per_magnetic_atom": -0.5}, {"order": "spins opposed in all of the Mn–Mn pairs at 4.93 Å, none at 5.41 Å, all at 5.77 Å, none at 5.79 Å and none at 7.11 Å", "energy_meV_per_magnetic_atom": -0.3}, {"order": "parallel spins", "energy_meV_per_magnetic_atom": 0}]}, "structure": {"cell": {"a": 5.41, "b": 5.768, "c": 8.92, "beta": 127.16}, "sites": [["Na", "2a", 0, 0.1676, 0], ["Na", "2a", 0.2529, 0.3226, 0.7555], ["Mn", "2a", 0.7383, 0.32, 0.2478], ["Ge", "2a", 0.4872, 0.1813, 0.5021], ["O", "2a", 0.1435, 0.1995, 0.4823], ["O", "2a", 0.4131, 0.3004, 0.2967], ["O", "2a", 0.5941, 0.1125, 0.0217], ["O", "2a", 0.7799, 0.336, 0.7054]], "relaxed_in": "r²SCAN+U (U = 1.7 eV on Mn)", "starting_structure": "a calculated one from the Open Quantum Materials Database"}, "ground_state": {"method": "r²SCAN+U", "program": "dft", "energy_above_hull_meV_per_atom": 0}, "notes_on_the_results": {"notes": ["By their coarse meshes of k-points, the list's energies can be several meV off.", "The lowest orders that were compared lie within 1 meV per magnetic atom of each other, so in this method the crystal would order only below about 10 K, if at all, unless other pairs of spins couple more strongly.", "Spins are opposed in half of the Mn–Mn pairs at 4.93 Å and in all at 5.41 Å. The spins form (110) layers 1.2 to 2.2 Å apart, two up and two down.", "This is the lowest state found from 12 collinear starts. The list's distances and energies, per Mn, are from rougher runs with fewer k-points, on the structure relaxed from parallel spins. With the full k-points, and relaxed only where that promised a gain, this state lies 0.8 meV per Mn below parallel spins. Relaxing this order promised next to no gain, so its structure is the one to which the parallel start relaxed. The list leaves out further states, from 0.0 up."]}}